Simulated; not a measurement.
{"formula": "BiSb2Se4", "space_group": "Cmcm", "property": "Bader charges", "method": {"name": "r²SCAN+rVV10, with Bader's analysis of the density", "program": "our DFT code", "known_error": "In our tests on over 100 crystals, our DFT code's and VASP's mean charges of an element differed by 0.01 e in the median, and by about 0.3 e at most, in perchlorates, where our DFT code's match a calculation with all the electrons."}, "notes": ["A Bader charge is not an oxidation state: in a salt it's usually smaller, and in an alloy it also counts how the atoms share the space.", "Our own script averages the atoms' charges, and gives any maximum of the density on a bond between two like atoms of a non-metal or metalloid to those atoms.", "Electrons between the atoms, as in an electride, count as an atom's unless the density has a maximum there.", "The values leave out spin–orbit coupling."], "values": {"mean_charges_e": {"Bi": 0.95, "Sb": 0.93, "Se": -0.7}, "mean_basin_volumes_Å3": {"Bi": 27.0, "Sb": 22.7, "Se": 29.7}}, "structure": {"cell": {"a": 4.134, "b": 13.321, "c": 13.884}, "sites": [["Bi", "4c", 0, 0.0999, 0.25], ["Sb", "8f", 0, 0.3641, 0.0577], ["Se", "4a", 0, 0, 0], ["Se", "4c", 0, 0.456, 0.25], ["Se", "8f", 0, 0.2718, 0.6217]], "relaxed_in": "r²SCAN+rVV10", "starting_structure": "a calculated one from the Alexandria database"}, "ground_state": {"method": "r²SCAN+rVV10", "program": "our DFT code", "energy_above_hull_meV_per_atom": 106, "magnetic_order": "none"}, "run_times": {"this_property": ["Our DFT code, r²SCAN+rVV10 single point with Bader charges (14 atoms, 240 k-points): 24 s on 16 vCPUs (AMD EPYC)."]}}